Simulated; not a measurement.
{"fragment": "Ru(cyclo[CH2CHCHCHCHCH])(PhEt)", "formula": "RuC14H17", "abbreviations": {"PhEt": "ethylbenzene, C8H10"}, "face": "Ru(10-15)", "about": "Part of a network of reactions for the thermal atomic layer deposition of Ru on itself. The slab was cut from the crystal at rev-vdW-DF2's lattice (a = 2.711, c = 4.276 Å), and is 7.2 Å thick, with its lowest 50% of atoms held. It has narrow (0001) terraces, between steps of both close-packed sorts. In rev-vdW-DF2's tests of this slab with Cl, CO and an adatom, a finer k-mesh than the energies' moved an energy of adsorption by up to 0.01 eV (0.6%), a wider cell (where the site was the same) by 0.01 eV (0.6%), and more held layers by 0.13 eV (7.0%), where the percentages are of those energies' mean size.", "method": "Plane-wave PAW DFT. rev-vdW-DF2 made the structures and vibrations, from starts that learned potentials proposed, and r²SCAN+rVV10, optB88-vdW and RPBE are single points on those structures. optB88-vdW is close kin to rev-vdW-DF2, so their agreement shows little, and RPBE has no dispersion, so it binds large fragments too weakly. A star marks what is adsorbed. Each fragment is alone in its cell on a clean face, where a film that grows is crowded and rough. Energies are electronic, with no zero-point energy unless they say so. The slab is Ru100, with its lowest 50 atoms held, in a cell of 1.69 nm² by 25 Å, with a dipole correction. Its k-mesh is 2×2 shifted for structures and 2×2 shifted for energies, which are extrapolated from a Gaussian smearing of 0.2 eV. Each energy had a search for lower electronic states. rev-vdW-DF2's also tested for a magnet, and the other methods have spin only where it found one. Free molecules and solids were relaxed in rev-vdW-DF2 too, in cells and meshes of their own, and each method has one cutoff for them and the slab. Atoms count as bonded within 1.22 times the sum of their covalent radii plus 0.1 Å, and hollows of different stacking aren't told apart. Wavenumbers are with the slab held still, so by the reduced mass the stretch of a bond to one of its atoms is too low, by up to about half where that atom is much the lighter.", "search": "The learned potential PET-MAD relaxed 112 starts, which were made by docking it at random sites. It then tried 96 changes to the lowest. Another learned potential relaxed 144 more starts. DFT relaxed 4 of the proposed structures. Its state came from none of those searches' starts, but from a second search or a saddle's descent.", "known_errors": ["Against 9 binding energies of H, O and small molecules on Ru, Rh and Ir, derived from measurements, the mean absolute error was 0.33 eV (29% of the mean size) in rev-vdW-DF2, 0.49 (43%) in r²SCAN+rVV10, 0.33 (29%) in optB88-vdW and 0.29 (25%) in RPBE. In rev-vdW-DF2, all of them were too strong. RPBE's error is mostly that of NH₃ and two alkanes, which it binds too weakly or not at all. In rev-vdW-DF2, 7 differences between them of over 0.2 eV (0.61 on average) were 25% off, and 100% had the right sign. So rev-vdW-DF2 missed our pass mark (0.2 eV and 25%, with differences under 50% off and 85% right in sign). Trends between faces are barely tested. No measured case had a halogen, a precursor or a large ligand, or was on Mo or a compound.", "In all 26 whole reactions that were checked against tabulated enthalpies (of metal halides, carbonyls and RuO₄), all four methods put the way from the gaseous precursor to the film too far uphill, by a mean 1.6 to 1.9 eV a molecule (47% to 57% of the mean size). Their spread doesn't show this error, and how it's shared among the steps is unknown.", "A random 75 early fragments were searched again, about three times as hard and from another seed. In rev-vdW-DF2 that found a state over 0.1 eV lower (3% of a mean formation energy) in 6 of them, by at most 0.8 eV. The larger ones among them had had about 50 to 65 starts on PET-MAD, where later ones have 112."], "first_starts_that_became_something_else_on_PET-MAD": {"Ru(cyclo[C(CH2CH3)CHCCHCHCH])(cyclo[CH2CHCHCHCHCH])* + H*": 3, "RuH(cyclo[CCH2CHCHCHCH])(PhEt)*": 1, "Ru(cyclo[C(CH2CH3)CHCHCCHCH])(cyclo[CH2CHCHCHCHCH])* + H*": 1, "RuH(cyclo[CH2CHCHCHCHCH])* + cyclo[C(CH2CH3)CHCCHCHCH]*": 1, "others": 8}, "formation_energy_eV": {"reaction": "Ru(solid) + 14 CH4(g) → Ru(cyclo[CH2CHCHCHCHCH])(PhEt)* + 19.5 H2(g)", "rev-vdW-DF2": 9.51, "r²SCAN+rVV10": 10.69, "optB88-vdW": 9.71, "RPBE": 15.01, "range": "5.50 eV, 49% of their mean size (1.18 eV without RPBE)", "signs": "agree"}, "in_rev-vdW-DF2": {"bonded": "Ru to 5 Ru; C to 1 Ru (×9); C to 2 Ru", "bonds_to_the_slab_Å": {"Ru1–Ru(s)": [2.53, 2.55, 2.6, 2.62, 2.64], "C9–Ru(s)": [2.25], "C10–Ru(s)": [2.25], "C12–Ru(s)": [2.25], "C14–Ru(s)": [2.27], "C18–Ru(s)": [2.27], "C20–Ru(s)": [2.13], "C22–Ru(s)": [2.33], "C24–Ru(s)": [2.22], "C29–Ru(s)": [2.2], "C31–Ru(s)": [2.4, 2.41]}, "own_bonds_Å": {"C2–C6": 1.53, "C6–C9": 1.51, "C9–C10": 1.47, "C10–C12": 1.46, "C12–C14": 1.42, "Ru1–C16": 2.19, "C14–C16": 1.46, "C9–C18": 1.43, "C16–C18": 1.46, "C20–C22": 1.44, "Ru1–C24": 2.45, "C22–C24": 1.48, "C24–C26": 1.53, "C26–C29": 1.52, "C20–C31": 1.44, "C29–C31": 1.47}, "bader_charge_e": -0.86, "bader_charges_e": {"Ru1": 0.24, "C2": 0.03, "C6": 0.05, "C9": -0.09, "C10": -0.12, "C12": -0.11, "C14": -0.11, "C16": -0.12, "C18": -0.12, "C20": -0.13, "C22": -0.15, "C24": -0.18, "C26": 0.02, "C29": -0.12, "C31": -0.17}, "work_function_eV": {"clean": 4.87, "with_it": 3.96}, "d_band_centre_of_the_bonded_atoms_when_clean_eV": -1.45, "largest_move_of_a_slab_atom_Å": 0.16, "wavenumbers_cm-1": "57 78 85 98 110 114 139 143 165 171 197 204 212 276 297 305 310 338 360 383 391 435 459 477 511 522 525 551 574 627 698 734 749 763 769 775 781 807 815 845 849 870 878 889 896 920 933 945 951 961 995 1025 1034 1038 1058 1079 1097 1121 1141 1174 1192 1223 1263 1269 1287 1295 1311 1313 1341 1342 1349 1368 1373 1375 1388 1413 1433 1439 1445 2699 2736 2810 2819 2826 2870 2910 2938 2977 2984 2989 3004 3007 3035 3043 3052 3054", "poses_and_their_eV_above_it_on_the_structures_mesh": [["Ru to 5 Ru; C to 1 Ru (×9); C to 2 Ru", 0.0], ["Ru to 3 Ru; C to 1 Ru (×4); C to 2 Ru; H to 1 Ru", 2.43], ["Ru to 3 Ru; C to 1 Ru (×3); C to 2 Ru (×2); H to 1 Ru", 2.55]], "structure_Å": "Ru1 0.00 0.00 0.60; C2 3.26 4.38 3.44; H3 3.35 5.45 3.69; H4 2.71 3.89 4.26; H5 4.28 3.96 3.41; C6 2.54 4.19 2.10; H7 1.56 4.69 2.13; H8 3.13 4.72 1.31; C9 2.37 2.73 1.74; C10 3.59 1.98 1.41; H11 4.54 2.49 1.60; C12 3.57 0.55 1.70; H13 4.53 0.05 1.86; C14 2.39 -0.11 2.15; H15 2.49 -1.11 2.59; C16 1.13 0.61 2.37; H17 0.50 0.26 3.20; C18 1.19 2.05 2.16; H19 0.38 2.65 2.60; C20 -3.16 -3.38 2.15; H21 -4.03 -3.81 2.65; C22 -3.12 -1.97 1.83; H23 -3.95 -1.35 2.24; C24 -1.82 -1.30 1.59; H25 -1.84 -0.30 2.08; C26 -0.63 -2.16 2.01; H27 -0.55 -2.16 3.12; H28 0.36 -1.77 1.64; C29 -0.73 -3.58 1.49; H30 0.13 -4.20 1.77; C31 -2.03 -4.21 1.82; H32 -2.03 -5.24 2.23; Ru(s) -0.81 1.14 -1.51; Ru(s) 0.53 -1.33 -1.51; Ru(s) -2.06 -1.13 -0.61; Ru(s) 1.17 2.22 -0.10; Ru(s) 2.50 -0.26 -0.11; Ru(s) 3.72 2.01 -0.84; Ru(s) -3.41 -3.42 0.03; Ru(s) -0.80 -3.58 -0.71; Ru(s) -2.01 -5.81 0.02"}, "doubts": ["Some of these results are doubtful; see the notes after them."], "notes_on_the_results": {"doubts": ["It has a ring that lies on the slab, and holds its Ru by only one carbon, so it's well on the way to splitting.", "In DFT 1 of its 4 starts didn't stay whole, and the lowest of those became Ru(PhEt)* + cyclo[CH2CHCHCHCHCH]*, so this minimum may be a high and short-lived one, whose energy is no guide to how strongly the face binds it."]}, "run_times": ["a search for a fragment's poses with the learned potential PET-MAD (132 atoms): 1,464 s on 16 vCPUs (AMD EPYC).", "relaxations with a learned potential, and not DFT (132 atoms): 42 s on one shared H100.", "rev-vdW-DF2 relaxation of a slab, 5 runs (100 to 132 atoms): 60 to 2,100 s each on 16 vCPUs (AMD EPYC, Intel Xeon).", "rev-vdW-DF2 single point on a slab, with a search for lower electronic states, 3 runs (100 to 132 atoms): 44 to 878 s each on 16 vCPUs (AMD EPYC).", "r²SCAN+rVV10 single point on a slab, with a search for lower electronic states, 2 runs (100 to 132 atoms): 226 to 373 s each on 16 vCPUs (AMD EPYC).", "optB88-vdW single point on a slab, with a search for lower electronic states, 2 runs (100 to 132 atoms): 54 to 201 s each on 16 vCPUs (AMD EPYC, Intel Xeon).", "RPBE single point on a slab, with a search for lower electronic states, 2 runs (100 to 132 atoms): 59 to 126 s each on 16 vCPUs (Intel Xeon).", "rev-vdW-DF2 force constants of an adsorbate by finite differences in the DFT code, 6 runs (132 atoms): 1,287 to 3,443 s each on 16 vCPUs (AMD EPYC, Intel Xeon)."]}